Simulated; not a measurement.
{"formula": "Mn(SO4)2", "space_group": "R3", "property": "band gap", "method": {"name": "HSE06, without phonons or spin–orbit coupling", "program": "dft", "known_error": "In our tests on 44 magnetic insulators of 3d metals, HSE06 missed the measured gap, mostly an edge of absorption, by 0.7 eV on average, and was usually too wide."}, "notes": ["The least direct gap is taken within one spin.", "HSE06's band edges were sought on its k-mesh, at points where the ground state's bands lie at or near their edges, and where its own levels pointed to a narrower gap. So a place that symmetry doesn't fix is usually taken from those bands, and is only rough.", "Coordinates of k are in the reciprocal axes of the conventional cell.", "The remaining notes are on the crystal's structure and ground state.", "r²SCAN+U can choose the wrong magnetic order, or give one to a crystal that really has none."], "values": {"band_gap_eV": 1.82, "gap_type": "indirect", "valence_top_at": "zone-boundary point k = (0, 0, 1.5)", "conduction_bottom_at": "Γ", "least_direct_gap_eV": 1.86, "least_direct_gap_at": "near k = (0.03, 0.41, 0.6)", "sizes_of_the_largest_moments_within_atomic_spheres_μB": {"Mn": 2.87}}, "structure": {"cell": {"a": 7.951, "c": 21.943}, "sites": [["Mn", "3a", 0, 0, 0], ["Mn", "3a", 0, 0, 0.1986], ["Mn", "3a", 0, 0, 0.508], ["S", "9b", 0, 0.7117, 0.6054], ["S", "9b", 0.0046, 0.3013, 0.1057], ["O", "9b", 0.0179, 0.2152, 0.0461], ["O", "9b", 0.0412, 0.838, 0.9415], ["O", "9b", 0.0841, 0.8607, 0.2501], ["O", "9b", 0.0942, 0.8651, 0.5556], ["O", "9b", 0.14, 0.6862, 0.3282], ["O", "9b", 0.1675, 0.4419, 0.4359], ["O", "9b", 0.1962, 0.4417, 0.8183], ["O", "9b", 0.2126, 0.4363, 0.1235]], "relaxed_in": "r²SCAN+U (U = 1.7 eV on Mn)", "starting_structure": "a calculated one from the Materials Project"}, "ground_state": {"method": "r²SCAN+U", "program": "dft", "energy_above_hull_meV_per_atom": 46, "band_gap_eV": 0.9, "magnetic_order": "ferromagnetic"}, "notes_on_the_results": {"notes": ["Both edges belong to the majority spin."]}, "run_times": {"this_property": ["HSE06 single point with band energies (33 atoms, 25 k-points, bands at 6 k-points, spin-polarised): 3.0 min on 16 vCPUs (AMD EPYC)."]}}